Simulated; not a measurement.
{"formula": "CuTe", "space_group": "Pmmn", "property": "electron–phonon coupling and superconductivity", "method": {"name": "An attempt at harmonic phonons and their coupling to the electrons by linear response in r²SCAN, without spin–orbit coupling", "program": "dft", "known_error": "In our tests, several metals that have been made had an imaginary phonon in PBEsol, and of the 48 that didn't, three had one in r²SCAN."}, "notes": ["The second relaxation and the linear response have no dispersion forces."], "structure": {"origin_choice": 2, "cell": {"a": 3.239, "b": 3.97, "c": 7.064}, "sites": [["Cu", "2a", 0.25, 0.25, 0.0349], ["Te", "2b", 0.25, 0.75, 0.2694]], "relaxed_in": "r²SCAN+rVV10", "starting_structure": "a measured one from the Crystallography Open Database"}, "values": {"electron_phonon_coupling_lambda": null, "superconducting_temperature_K": null}, "ground_state": {"method": "r²SCAN+rVV10", "program": "dft", "energy_above_hull_meV_per_atom": 0, "magnetic_order": "none"}, "notes_on_the_results": {"notes": ["No value is given. In r²SCAN it has an imaginary harmonic phonon, of 2.3i meV at q = (0.25, 0.17, 0.25) in the reciprocal axes of the cell that is given. The crystal may distort, or be held by its atoms' own motion, or the functional may be wrong. A mode this small can also come from too few k-points. In that phonon, Cu has 57% of the atoms' mean square displacement and Te 43%. That displacement is 68% along a, 17% along b and 16% along c. Of the mean square motion between Cu and its nearest neighbours (Te and Cu), 4% is along the bonds and the rest across them. There were 2 runs, in which the phonons' mesh, the k-points and the Fermi surface's mesh stood for supercells of the following widths. At 12, 36 and 95 Å, a calculated phonon was imaginary, at 0.5i meV. At 13, 40 and 106 Å, a calculated phonon was imaginary, at 2.3i meV. For the linear response, the crystal was first relaxed again in r²SCAN, where its volume is 6.0% larger and its cell's proportions change by 4%."]}, "run_times": {"this_property": ["r²SCAN single point (4 atoms, 108 k-points): 6 s on 4 vCPUs (AMD EPYC).", "r²SCAN relaxation (4 atoms, 432 k-points, 7 steps): 18 s on 4 vCPUs (AMD EPYC).", "r²SCAN relaxation (4 atoms, 2,160 k-points, 5 steps): 15 s on 16 vCPUs (AMD EPYC).", "r²SCAN DFPT electron–phonon coupling with its ground state, Boltzmann resistivity and Eliashberg equations, completed despite an imaginary phonon, 2 runs (4 atoms): 13 min (486 k-points, 18-point q-mesh, 9,216-point fine k- and q-mesh) and 49 min (648 k-points, 24-point q-mesh, 12,288-point fine k- and q-mesh) on 60 vCPUs (Intel Xeon).", "Together these used 62 vCPU-hours."]}}